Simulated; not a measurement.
{"formula": "NiAu4Zn5", "space_group": "P4/mmm", "property": "Bader charges", "method": {"name": "r²SCAN, with Bader's analysis of the density", "program": "our DFT code", "known_error": "In our tests on over 100 crystals, our DFT code's and VASP's mean charges of an element differed by 0.01 e in the median, and by about 0.3 e at most, in perchlorates, where our DFT code's match a calculation with all the electrons."}, "notes": ["Sites are numbered by element in the order of the structure's list, and are given only where an element's atoms differ by 0.05 e or more.", "A Bader charge is not an oxidation state: in a salt it's usually smaller, and in an alloy it also counts how the atoms share the space.", "Our own script averages the atoms' charges, and gives any maximum of the density on a bond between two like atoms of a non-metal or metalloid to those atoms.", "Electrons between the atoms, as in an electride, count as an atom's unless the density has a maximum there.", "The values leave out spin–orbit coupling."], "values": {"mean_charges_e": {"Ni": -0.2, "Au": -0.62, "Zn": 0.53}, "charges_of_unlike_sites_e": {"Zn1": 0.62, "Zn2": 0.41, "Zn3": 0.62}, "mean_basin_volumes_Å3": {"Ni": 12.6, "Au": 19.7, "Zn": 11.3}}, "structure": {"cell": {"a": 3.06, "c": 15.815}, "sites": [["Ni", "1a", 0, 0, 0], ["Au", "2g", 0, 0, 0.1844], ["Au", "2g", 0, 0, 0.3957], ["Zn", "1d", 0.5, 0.5, 0.5], ["Zn", "2h", 0.5, 0.5, 0.0811], ["Zn", "2h", 0.5, 0.5, 0.2901]], "relaxed_in": "r²SCAN", "starting_structure": "a calculated one from the Alexandria database"}, "ground_state": {"method": "r²SCAN", "program": "our DFT code", "energy_above_hull_meV_per_atom": 21, "magnetic_order": "none"}, "run_times": {"this_property": ["Our DFT code, r²SCAN single point with Bader charges (10 atoms, 576 k-points): 50 s on 4 vCPUs (Intel Xeon)."]}}